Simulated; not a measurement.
{"film": "Ni2Si", "face": "δ-Ni₂Si(100)", "precursor": "Ni(CH2CHCH2)Cp", "co_reactants": ["SiH3CH3"], "abbreviations": {"CpH": "cyclopentadiene, C5H6", "Cp": "cyclopentadienyl, C5H5"}, "about": "A calculated cycle of thermal atomic layer deposition (ALD), in growth on one face of the film itself, so it says nothing of nucleation on another material. Its values are calculated, and use a measurement only where they say so. The precursor and the process may never have been tried, and volatility wasn't calculated. * marks an adsorbed species, (g) a gas and (s) a solid. Formulas show which atoms are joined, and no multiple bonds.", "caveat": "In rev-vdW-DF2's tests of this slab with Cl, CO and an adatom, a finer k-mesh than the energies' moved an energy of adsorption by up to 0.007 eV (0.5%), a wider cell (where the site was the same) by 0.009 eV (0.7%), and more held layers by 0.07 eV (5.0%), where the percentages are of those energies' mean size. The film is taken to be this form of the crystal, though it may grow in another, or be amorphous.", "series": ["Thermal ALD on δ-Ni₂Si(100) with SiH3CH3, in which the metal's precursor changes", "Thermal ALD on δ-Ni₂Si(100) from Ni(CH2CHCH2)Cp, in which the co-reactant changes", "Thermal ALD from Ni(CH2CHCH2)Cp and SiH3CH3, in which the film or its face changes"], "conditions": "Ni(CH2CHCH2)Cp at 10 Pa for 2 s, then SiH3CH3 at 100 Pa for 10 s, each followed by 5 s in vacuum.", "method": {"slab": "The slab was cut from the crystal at rev-vdW-DF2's lattice (a = 5.016, b = 3.715, c = 7.040 Å), and is 6.9 Å thick, with its lowest 44% of atoms held and Ni outermost. In rev-vdW-DF2 it had the lowest surface energy, by only 1 to 3%, of 57 endings of 9 low-index faces that aren't polar, each in its smallest cell, at chemical potentials midway between those of the film's equilibria with its two neighbouring solids.", "dft": "Plane-wave PAW DFT in our DFT code. Each adsorbed fragment and each step was calculated alone on a slab about 11 to 14 Å wide. Learned potentials proposed poses and paths, and rev-vdW-DF2 gave the structures and the adsorbates' harmonic vibrations. r²SCAN+rVV10, optB88-vdW and RPBE are single points on those. optB88-vdW is close kin to rev-vdW-DF2, so their agreement shows little. RPBE has no dispersion, and can leave a molecule unbound on those structures, which acts as a false barrier to its landing, so its kinetics means little for bulky precursors.", "network": "The steps were listed by rule: the loss of each ligand, the scissions of small fragments, chosen transfers of H and of ligands, and the ways to volatile products. A step outside that list may be faster. A metal complex or silane that any of our cycles doses is taken only in the pose in which it lands, even where a step makes it on the face. Some have a form that is lower by 0.2 to about 2 eV, so such a step can be far too slow. A larger ligand breaks down only by the one or two routes that a rough search with the learned potential PET-MAD found easiest, and takes H in one order. That choice matters: for one Ru precursor, adding other cycles' carbon fragments cut the growth 7 to 600 times, and the precursor's own deposition thousands of times.", "rates": "Harmonic transition-state theory, on the adsorbates' own modes less a saddle's lowest, with those under 50 cm⁻¹ raised to that, and ideal gases with their full entropy. There's no tunnelling, and equivalent paths count once. Diffusion and a molecule's landing in its adsorbed state are assumed to have no barrier. An atom joins or leaves a solid, with no barrier, as a bare adatom. On a flat face a lone one usually lies well above the solid, so the last ligand may leave more easily at a real step or island. A metal atom can also do so with one of the face's O, as at a kink, and in a further run with one halogen. Either can give etching, which may or may not be real. Where DFT's layers of a compound film's own elements, or of Al or Zn, gather into islands, atoms also pass straight between those and the solids, which can speed etching as well as growth, though a step's values are a lone adatom's. Other atoms first have to leave theirs.", "simulation": "Our own mean-field rate equations, with 15 sites a nm² and nothing fitted to measurements, ran from the clean face for up to 100 cycles. Residues can go on building up for thousands, so even a growth that isn't marked as still changing may later fall, or stop. By-products never return, one with a metal, Si or B but no C or H leaves no faster than its vapour pressure in that functional allows (where it isn't also a reactant, and the calculated solids and 100 Pa of O2 can make it up; RPBE's is often many powers of ten above the others', and can give false etching), and the face keeps its structure. In a cycle, residues stay on top and block the face, and a solid that their chemical potentials favour is only noted. The precursor was also run by itself, on the steps that all its cycles on this face share, and once more with its metal's carbides, nitrides, oxides and phosphides free to grow and one atomic layer of the film within reach. Any carbon of its own can also become graphite, with no barrier, in a third such run, and in no other. In those three its own O, and its N except on a nitride, are crowded as its other fragments are. No other solid has a surface of its own, so the model can miss the growth of an oxide that ends a real window. The cycles ended sooner only where they repeated exactly, or were very slow to integrate. Any others are marked as still changing if their deposit varied by over 5% plus 0.005 atoms a nm² in the last 30, unless they swing. A swing's mean can depend on the time steps. The metal and each calculated compound of the film's two elements can grow, with no barrier to nucleation or to mixing, though a bare metal atom reaches a compound only through its pure solid, and one atomic layer of the earlier film can react in each cycle, or in the whole of a reactant's run by itself. Many windows rest on that depth. Si or B that nothing takes up stays adsorbed, so its dose limits itself by assumption. Bare foreign adatoms that are under 1e-20 a site name no solid, unless the face also holds islands of them, or bare carbon chains.", "crowding": "A fragment's binding weakens as in DFT's layers of it, or of one with the same two or more atoms other than H, and steeply beyond the densest, which a small cell can make too sharp for a large ligand. Any other, and NH3, is raised by the layer's spreading pressure times its van der Waals footprint, and if it's volatile by at most its binding. Any attraction in DFT's layers is left out, unless single atoms gather into islands. A gas with a calculated vapour pressure counts as volatile above 1e-4 Pa, a sharp switch that can itself start or stop the growth. Only this cycle's own layers lend their curves, so another cycle on this face may crowd the same fragment differently. A molecule that may lie on top of the layer takes almost no room, so one that evaporates slowly can pile up past a layer. A metal complex's saddle is raised as its reactants are, and any other by the mean of its two sides. There are no hydrogen bonds between unlike species, so NH3 and H2O are hindered too much. In 5678 of our rev-vdW-DF2 calculations of a fragment or a saddle in a layer of another, made after this rule was chosen, the mean rise was 0.52 eV, and 0.80 eV by this rule, whose mean error was 0.50 eV (77% of the rises' mean size). 40% of those layers were of O, CO, Cl or F, and 75% on pure metals. A full layer can jam, since a step's products need their whole size in it, which can give a false lack of growth. Growth can be very sensitive to those sizes: making one residue 7% smaller cut one cycle's a hundredfold, and giving fragments that differ only in H their own sizes, in place of one, moved some onsets by over 200 K, in several functionals alike. The model also assumes that H crowds only H, that bare metal atoms crowd only each other, that a co-reactant's own O, N, halogen, Si, B, Al or Zn species crowd only each other (but for O beside a halide or oxide precursor), and that all the rest crowd each other. In DFT's layers those groups do crowd each other. The assumption stands in for a real layer's defects and for reactions on top of it, so the groups' amounts can add up to more than a real face holds. One further run has a single group. Where a layer was calculated in two cells, and its lone fragment binds more strongly in the wider one than in the narrower, that gain is left out, as is any smaller repulsion."}, "checks_against_measurements": ["This model missed our pass mark against published processes (70% of each outcome right, and temperatures within 50 K, better than guessing their median and 75% in order). So did an earlier version, whose cases guided its changes. It ran at its own doses, on flat faces, and is fitted to no case, but wasn't built blind to any. Growth counted, self-limited or not, at any temperature that the paper tried, unless one foreign solid stayed favoured. The figures are rev-vdW-DF2's. Its new cases are too few for a pass. Of 6 processes that grew the metal, it grew it in 3, but all of those are just old cases with one more dose. In 6 that grew an oxide or a nitride, it grew no metal, but nothing else either. For 7 precursors, its temperatures of decomposition were a mean 219 K from the published ones (42% of the absolute temperature; +162 K with its sign), or 120 K (23%; +40 K) if their carbon can become graphite, against 85 K for guessing their median. Many of the published ones are only upper bounds, and one is disputed. On the old cases, which are no test of the changes, it grew the metal in 19 of the 24 that did (RPBE in 4, and rev-vdW-DF2 in 2 if every adsorbate crowds every other), and wrongly in 3 of the 11 that didn't. It was off by 78 K (16%; +58 K) in 18 lowest reported temperatures of growth, against 47 K for guessing, and by 267 K (50%; +255 K) in 8 of decomposition, or 126 K (24%; +37 K) with graphite, against 86 K. Temperatures outside 50 to 650 °C count as those ends, and without graphite 9 of the 15 precursors didn't decompose below 650 °C. Most of the processes that grew the metal burn the ligands of Ru, Rh or Ir, and none confirms the model's growth from a chloride, or of a silicide or an aluminide.", "Against the tabulated enthalpies of 26 whole reactions of 12 precursors (halides, carbonyls and RuO₄), for each molecule of precursor, the mean absolute error was 1.57 eV (47% of the mean size) in rev-vdW-DF2, 1.59 (47%) in r²SCAN+rVV10, 1.94 (57%) in optB88-vdW and 1.76 (52%) in RPBE. Every one was too far uphill in every method, so the methods' spread doesn't show this error. VASP repeated three of them in all but RPBE, and was a further 0.05 to 0.36 eV uphill (2% to 13% of the error). In rev-vdW-DF2, 93 differences between them of over 0.3 eV (5.1 on average) were 15% off, and 95% had the right sign. So rev-vdW-DF2 missed our pass mark (0.5 eV and 15%). For 3 that burn two precursors' ligands, the mean absolute error was 5.53 eV (8.9% of the mean size) in rev-vdW-DF2, 4.46 (7.1%) in r²SCAN+rVV10, 5.67 (9.1%) in optB88-vdW and 4.88 (7.8%) in RPBE. So rev-vdW-DF2 missed our pass mark (the same).", "Against 15 barriers of small molecules on Ru, Rh, Ir and NiAl, derived from measurements (three are those of functionals that match molecular beams, one of them RPBE), the mean absolute error was 0.41 eV (46% of the mean size) in rev-vdW-DF2, 0.50 (55%) in r²SCAN+rVV10, 0.35 (39%) in optB88-vdW and 0.16 (18%) in RPBE. On average rev-vdW-DF2 put the 7 from the gas 0.56 eV (77%) too low, the 5 splittings on the surface 0.29 eV (31%) too low and the 3 recombinations 0.28 eV (22%) too high. In rev-vdW-DF2, 29 differences between them of over 0.2 eV (0.87 on average) were 58% off, and 86% had the right sign. So rev-vdW-DF2 missed our pass mark (0.2 eV and 25%, with differences under 50% off and 85% right in sign). RPBE met it. Trends between faces are barely tested. No measured case had a halogen, a precursor or a large ligand, or was on Mo or a silicide.", "Against 9 binding energies of H, O and small molecules on Ru, Rh and Ir, derived from measurements, the mean absolute error was 0.33 eV (29% of the mean size) in rev-vdW-DF2, 0.49 (43%) in r²SCAN+rVV10, 0.33 (29%) in optB88-vdW and 0.29 (25%) in RPBE. In rev-vdW-DF2, all of them were too strong. RPBE's error is mostly that of NH₃ and two alkanes, which it binds too weakly or not at all. In rev-vdW-DF2, 7 differences between them of over 0.2 eV (0.61 on average) were 25% off, and 100% had the right sign. So rev-vdW-DF2 missed our pass mark (0.2 eV and 25%, with differences under 50% off and 85% right in sign). Trends between faces are barely tested. No measured case had a halogen, a precursor or a large ligand, or was on Mo or a compound."], "this_network": {"fragments": 68, "steps": {"with a saddle": 101, "with no saddle on their lowest proposed path": 1, "with an estimated top": 1}, "layers": 13}, "how_steps_are_given": "Each functional's list is the reaction energy and the barrier (electronic, in eV), and log10 of the rate constant per second at 200, 300 and 400 °C. All are for the bare face, and count from reactants that lie apart, so crowding changes them. A rate is the constant times each reactant's coverage, and a landing's is for one site at its dose's pressure. The bonds and the prefactor are rev-vdW-DF2's, and the prefactor goes with the electronic barrier at 300 °C. The lists of fastest steps rank only scissions, chosen transfers and desorption, and not additions or most other reverse steps, which may be faster.", "cycle": {"simulation": "rev-vdW-DF2's at 525 °C", "outcome": "self-limited growth, off the film's composition, with solid C favoured", "its last cycle's balance for each Ni atom, to two figures, without traces but with side reactions, which an endless supply of gas can make huge": "Ni(CH2CHCH2)Cp(g) + 2 SiH3CH3(g) → NiSi2(s) + 4.8 C2H2(g) + 5.8 H2(g) + 0.1 CH3(g)", "route": "One closed route along that cycle's net flows, for one unit of NiSi2. Others run beside it, so its net reaction needn't be the balance.", "net": {"reaction": "Ni(CH2CHCH2)Cp(g) + 2 SiH3CH3(g) → NiSi2(s) + 5 C2H2(g) + 6 H2(g)", "electronic energy, and free energy at 200, 300 and 400 °C with each gas at 1 bar, in eV": {"rev-vdW-DF2": [10.79, 4.65, 3.59, 2.51], "r²SCAN+rVV10": [11.69, 5.56, 4.5, 3.41], "optB88-vdW": [10.75, 4.62, 3.56, 2.47], "RPBE": [10.45, 4.32, 3.25, 2.17]}, "agreement": "The functionals agree on the sign at 300 °C, where they differ by up to 1.25 eV, or 34% of its mean size.", "by_other_methods": {"about": "Enthalpy at 298 K, partly from measurement. The gases and the solid's free atoms are in each method, in Gaussians, with rev-vdW-DF2's vibrations. The atoms condense by their elements' measured enthalpies of sublimation (CRC Handbook, 2000), and a compound forms from its elements in rev-vdW-DF2. It has no spin–orbit coupling, whose lowering of a heavy atom would put deposition further downhill. No rate or simulation uses it. Against the tabulated enthalpies of 12 reductions of gaseous halides and oxides by H₂, the mean absolute error was 0.46 eV (20% of the mean size) in ωB97M-V, 0.55 (23%) in ωB97M(2) and 0.35 (15%) in CCSD(T). So ωB97M-V missed our pass mark (0.5 eV and 15%). On the 26 reactions by which the slabs' methods were checked, the mean absolute error was 0.72 eV (21% of the mean size) in ωB97M-V, 0.85 (25%) in ωB97M(2) and 0.32 (9.4%) in CCSD(T). On the 3 that burn ligands, the mean absolute error was 1.68 eV (2.7% of the mean size) in ωB97M-V, 1.68 (2.7%) in ωB97M(2) and 0.32 (2.1%) in CCSD(T) (on the 1 that gave a value). No scored case had Rh or Ir. The double hybrid ωB97M(2) can break down on Ni and Co complexes: it gives 4.0 eV for Ni(CO)4 → Ni + 4 CO, over twice CCSD(T)'s 1.9. No scored case had Co.", "enthalpy_at_25_°C_eV": {"CCSD(T)": 9.4, "ωB97M-V": 9.12, "ωB97M(2)": 10.84}}}, "doses": [{"dose": "Ni(CH2CHCH2)Cp", "sum": "Ni(CH2CHCH2)Cp(g) + C2* + 2 Si* → NiSi2(s) + 2 cyclo[CCCHCHCH]* + 2 H2(g)", "steps": [{"step": "Ni(CH2CHCH2)Cp(g) → Ni(CH2CHCH2)(Cp)*", "rev-vdW-DF2": [-3.25, 0.0, 3.8, 3.8, 3.7], "r²SCAN+rVV10": [-3.56, 0.0, 3.8, 3.8, 3.7], "optB88-vdW": [-3.1, 0.0, 3.8, 3.8, 3.7], "RPBE": [-1.29, 0.0, 3.8, 3.8, 3.7]}, {"step": "Ni(CH2CHCH2)(Cp)* → Ni(Cp)* + CH2CHCH2*", "rev-vdW-DF2": [-0.4, 0.18, 11.0, 11.3, 11.6], "r²SCAN+rVV10": [-0.34, 0.22, 10.6, 11.0, 11.3], "optB88-vdW": [-0.49, 0.14, 11.4, 11.7, 11.9], "RPBE": [-0.64, 0.14, 11.4, 11.6, 11.9], "bonds_at_the_saddle": "Ni–C 2.07 Å", "log10_prefactor": 12.9}, {"step": "Ni(Cp)* → Ni* + (Cp)*", "rev-vdW-DF2": [0.34, 0.6, 6.6, 7.8, 8.6], "r²SCAN+rVV10": [0.47, 0.65, 6.0, 7.3, 8.2], "optB88-vdW": [0.32, 0.58, 6.8, 7.9, 8.7], "RPBE": [0.31, 0.54, 7.2, 8.2, 9.0], "bonds_at_the_saddle": "Ni–C 2.86 Å", "log10_prefactor": 13.0}, {"step": "(Cp)* → cyclo[CCHCHCHCH]* + H*", "rev-vdW-DF2": [0.65, 1.02, 2.5, 4.3, 5.6], "r²SCAN+rVV10": [0.5, 0.87, 4.2, 5.7, 6.7], "optB88-vdW": [0.74, 1.11, 1.6, 3.5, 4.9], "RPBE": [0.62, 1.07, 2.0, 3.9, 5.2], "bonds_at_the_saddle": "C–H 1.82 Å", "log10_prefactor": 13.3}, {"step": "cyclo[CCHCHCHCH]* → cyclo[CCCHCHCH]* + H*", "rev-vdW-DF2": [0.2, 0.76, 6.9, 8.1, 8.9], "r²SCAN+rVV10": [0.19, 0.83, 6.1, 7.4, 8.3], "optB88-vdW": [0.21, 0.79, 6.6, 7.8, 8.7], "RPBE": [0.29, 0.81, 6.4, 7.7, 8.5], "bonds_at_the_saddle": "C–H 1.85 Å", "log10_prefactor": 14.8}, {"step": "CH2CHCH2* → CH2CHCH* + H*", "rev-vdW-DF2": [0.63, 0.92, 4.5, 5.9, 7.0], "r²SCAN+rVV10": [0.54, 0.92, 4.5, 5.9, 7.0], "optB88-vdW": [0.7, 0.98, 3.8, 5.3, 6.5], "RPBE": [0.73, 1.1, 2.5, 4.3, 5.6], "bonds_at_the_saddle": "C–H 1.99 Å", "log10_prefactor": 14.0}, {"step": "CH2CHCH* → CHCHCH* + H*", "rev-vdW-DF2": [0.05, 0.55, 8.5, 9.3, 9.8], "r²SCAN+rVV10": [-0.02, 0.56, 8.3, 9.1, 9.7], "optB88-vdW": [0.14, 0.6, 7.9, 8.8, 9.5], "RPBE": [0.14, 0.66, 7.2, 8.3, 9.0], "bonds_at_the_saddle": "C–H 1.71 Å", "log10_prefactor": 14.1}, {"step": "CHCHCH* + C2* → CHCHCHCC*", "rev-vdW-DF2": [-0.35, 0.98, 2.4, 4.2, 5.5], "r²SCAN+rVV10": [-0.33, 1.14, 0.7, 2.8, 4.3], "optB88-vdW": [-0.4, 0.94, 2.8, 4.5, 5.8], "RPBE": [-0.22, 1.0, 2.2, 4.0, 5.3], "bonds_at_the_saddle": "C–C 2.08 Å", "log10_prefactor": 12.8}, {"step": "CHCHCHCC* → cyclo[CCCHCHCH]*", "rev-vdW-DF2": [-0.79, 0.51, 7.8, 8.7, 9.3], "r²SCAN+rVV10": [-0.66, 0.66, 6.1, 7.3, 8.1], "optB88-vdW": [-0.82, 0.49, 7.9, 8.8, 9.4], "RPBE": [-0.89, 0.45, 8.3, 9.1, 9.7], "bonds_at_the_saddle": "C–C 2.10 Å", "log10_prefactor": 13.1}, {"step": "2 H* → H2*", "times": "2", "rev-vdW-DF2": [-0.04, 0.4, 9.3, 10.1, 10.7], "r²SCAN+rVV10": [-0.05, 0.37, 9.7, 10.4, 10.9], "optB88-vdW": [-0.09, 0.4, 9.4, 10.2, 10.7], "RPBE": [-0.01, 0.47, 8.7, 9.6, 10.2], "bonds_at_the_saddle": "H–H 1.59 Å", "log10_prefactor": 13.7}, {"step": "H2* → H2(g)", "times": "2", "rev-vdW-DF2": [0.58, 0.58, 9.0, 9.9, 10.6], "r²SCAN+rVV10": [0.73, 0.73, 7.4, 8.6, 9.5], "optB88-vdW": [0.52, 0.52, 9.7, 10.5, 11.1], "RPBE": [0.37, 0.37, 11.2, 11.7, 12.1], "log10_prefactor": 15.0}, {"step": "Ni* → Ni(s)", "reaction_energy_eV": {"rev-vdW-DF2": -0.06, "r²SCAN+rVV10": -0.2, "optB88-vdW": -0.02, "RPBE": 0.08}}, {"step": "1/2 Ni(s) + Si* → 1/2 NiSi2(s)", "times": "2", "reaction_energy_eV": {"rev-vdW-DF2": -0.05, "r²SCAN+rVV10": -0.16, "optB88-vdW": -0.03, "RPBE": 0.04}}]}, {"dose": "SiH3CH3", "sum": "2 cyclo[CCCHCHCH]* + 2 SiH3CH3(g) → 5 C2H2(g) + 4 H2(g) + C2* + 2 Si*", "steps": [{"step": "cyclo[CCCHCHCH]* → CHCHCHCC*", "times": "2", "rev-vdW-DF2": [0.79, 1.3, -0.2, 2.1, 3.8], "r²SCAN+rVV10": [0.66, 1.32, -0.5, 1.9, 3.6], "optB88-vdW": [0.82, 1.32, -0.4, 1.9, 3.6], "RPBE": [0.89, 1.35, -0.7, 1.7, 3.4], "bonds_at_the_saddle": "C–C 2.10 Å", "log10_prefactor": 13.5}, {"step": "CHCHCHCC* → CHCHCH* + C2*", "times": "2", "rev-vdW-DF2": [0.35, 1.33, -0.2, 2.1, 3.8], "r²SCAN+rVV10": [0.33, 1.47, -1.8, 0.8, 2.7], "optB88-vdW": [0.4, 1.34, -0.3, 2.0, 3.7], "RPBE": [0.22, 1.22, 0.9, 3.1, 4.6], "bonds_at_the_saddle": "C–C 2.08 Å", "log10_prefactor": 13.8}, {"step": "SiH3CH3(g) → SiH3CH3*", "times": "2", "rev-vdW-DF2": [-1.8, 0.0, 5.1, 5.0, 5.0], "r²SCAN+rVV10": [-2.1, 0.0, 5.1, 5.0, 5.0], "optB88-vdW": [-1.67, 0.0, 5.1, 5.0, 5.0], "RPBE": [-1.05, 0.0, 5.1, 5.0, 5.0]}, {"step": "CHCHCH* → CHCHC* + H*", "times": "2", "rev-vdW-DF2": [0.21, 0.65, 7.5, 8.5, 9.3], "r²SCAN+rVV10": [0.17, 0.62, 7.8, 8.8, 9.4], "optB88-vdW": [0.32, 0.76, 6.3, 7.5, 8.4], "RPBE": [0.3, 0.79, 6.0, 7.2, 8.2], "bonds_at_the_saddle": "C–H 1.74 Å", "log10_prefactor": 14.2}, {"step": "SiH3CH3* → SiH2CH3* + H*", "times": "2", "rev-vdW-DF2": [-0.46, 0.19, 11.5, 11.9, 12.1], "r²SCAN+rVV10": [-0.55, 0.22, 11.2, 11.6, 11.8], "optB88-vdW": [-0.32, 0.21, 11.3, 11.6, 11.9], "RPBE": [-0.39, 0.17, 11.7, 12.0, 12.2], "bonds_at_the_saddle": "Si–H 2.19 Å", "log10_prefactor": 13.5}, {"step": "SiH2CH3* → SiHCH3* + H*", "times": "2", "rev-vdW-DF2": [0.37, 0.37, 9.8, 10.5, 11.0], "r²SCAN+rVV10": [0.42, 0.42, 9.3, 10.1, 10.6], "optB88-vdW": [0.39, 0.39, 9.5, 10.3, 10.7], "RPBE": [0.34, 0.34, 10.1, 10.7, 11.1], "bonds_at_the_saddle": "Si–H 2.38 Å", "log10_prefactor": 13.7}, {"step": "CHCHC* → CHC* + CH*", "times": "2", "rev-vdW-DF2": [1.14, 1.95, -6.1, -2.6, -0.1], "r²SCAN+rVV10": [1.21, 1.99, -6.6, -3.0, -0.5], "optB88-vdW": [1.05, 1.92, -5.8, -2.3, 0.1], "RPBE": [1.13, 2.0, -6.6, -3.0, -0.5], "bonds_at_the_saddle": "C–C 2.08 Å", "log10_prefactor": 14.5}, {"step": "SiHCH3* → SiCH3* + H*", "times": "2", "rev-vdW-DF2": [0.05, 0.3, 10.7, 11.2, 11.6], "r²SCAN+rVV10": [0.06, 0.33, 10.3, 10.9, 11.3], "optB88-vdW": [0.08, 0.33, 10.4, 10.9, 11.3], "RPBE": [-0.04, 0.27, 11.0, 11.5, 11.8], "bonds_at_the_saddle": "Si–H 2.33 Å", "log10_prefactor": 13.8}, {"step": "SiCH3* → CH3* + Si*", "times": "2", "rev-vdW-DF2": [0.39, 0.92, 3.4, 5.0, 6.2], "r²SCAN+rVV10": [0.52, 1.13, 1.1, 3.2, 4.6], "optB88-vdW": [0.4, 0.92, 3.4, 5.1, 6.2], "RPBE": [0.49, 0.94, 3.1, 4.9, 6.0], "bonds_at_the_saddle": "C–Si 2.45 Å", "log10_prefactor": 13.1}, {"step": "CH3* → CH2* + H*", "times": "2", "rev-vdW-DF2": [0.46, 0.73, 6.5, 7.7, 8.5], "r²SCAN+rVV10": [0.48, 0.77, 6.1, 7.3, 8.2], "optB88-vdW": [0.49, 0.74, 6.4, 7.6, 8.5], "RPBE": [0.47, 0.78, 6.0, 7.2, 8.1], "bonds_at_the_saddle": "C–H 2.14 Å", "log10_prefactor": 14.1}, {"step": "CH* → C* + H*", "times": "2", "rev-vdW-DF2": [0.66, 1.14, 2.7, 4.7, 6.0], "r²SCAN+rVV10": [0.6, 1.11, 3.1, 5.0, 6.3], "optB88-vdW": [0.8, 1.27, 1.4, 3.6, 5.1], "RPBE": [0.64, 1.18, 2.4, 4.4, 5.8], "bonds_at_the_saddle": "C–H 1.90 Å", "log10_prefactor": 14.7}, {"step": "CH2* + C* → CH2C*", "times": "2", "rev-vdW-DF2": [-1.15, 0.48, 7.7, 8.6, 9.2], "r²SCAN+rVV10": [-1.08, 0.54, 7.1, 8.1, 8.8], "optB88-vdW": [-1.16, 0.51, 7.4, 8.3, 9.0], "RPBE": [-1.15, 0.53, 7.1, 8.1, 8.8], "bonds_at_the_saddle": "C–C 2.05 Å", "log10_prefactor": 12.8}, {"step": "CH2C* → CHC* + H*", "times": "2", "rev-vdW-DF2": [0.62, 1.16, 2.7, 4.7, 6.1], "r²SCAN+rVV10": [0.65, 1.19, 2.5, 4.5, 5.9], "optB88-vdW": [0.6, 1.17, 2.6, 4.6, 6.0], "RPBE": [0.57, 1.16, 2.7, 4.7, 6.1], "bonds_at_the_saddle": "C–H 1.68 Å", "log10_prefactor": 14.9}, {"step": "C2* + H* → CHC*", "rev-vdW-DF2": [-0.34, 0.51, 7.5, 8.5, 9.2], "r²SCAN+rVV10": [-0.3, 0.52, 7.5, 8.4, 9.1], "optB88-vdW": [-0.47, 0.52, 7.4, 8.4, 9.1], "RPBE": [-0.39, 0.58, 6.8, 7.9, 8.7], "bonds_at_the_saddle": "C–H 1.72 Å", "log10_prefactor": 13.0}, {"step": "CHC* + H* → C2H2*", "times": "5", "rev-vdW-DF2": [-0.55, 0.5, 7.0, 7.9, 8.5], "r²SCAN+rVV10": [-0.6, 0.5, 6.9, 7.8, 8.5], "optB88-vdW": [-0.57, 0.58, 6.1, 7.2, 7.9], "RPBE": [-0.5, 0.65, 5.4, 6.6, 7.4], "bonds_at_the_saddle": "C–H 1.88 Å", "log10_prefactor": 12.3}, {"step": "C2H2* → C2H2(g)", "times": "5", "rev-vdW-DF2": [2.09, 2.09, -4.4, -0.6, 2.0], "r²SCAN+rVV10": [2.37, 2.37, -7.4, -3.2, -0.2], "optB88-vdW": [1.97, 1.97, -3.1, 0.4, 2.9], "RPBE": [1.43, 1.43, 2.6, 5.2, 6.9], "log10_prefactor": 17.7}, {"step": "2 H* → H2*", "times": "4", "values": "as above"}, {"step": "H2* → H2(g)", "times": "4", "values": "as above"}]}]}, "competing_reactions": {"fastest_steps_of_each_reactant_and_ligand": {"Ni(CH2CHCH2)(Cp)*": [{"step": "Ni(CH2CHCH2)(Cp)* → Ni(CH2CHCH2)* + (Cp)*", "rev-vdW-DF2": [-0.08, 0.27, 10.8, 11.3, 11.7], "r²SCAN+rVV10": [-0.08, 0.26, 11.0, 11.4, 11.7], "optB88-vdW": [-0.08, 0.28, 10.7, 11.2, 11.6], "RPBE": [-0.21, 0.19, 11.7, 12.1, 12.3], "bonds_at_the_saddle": "Ni–C 3.15 Å", "log10_prefactor": 13.7}, {"step": "Ni(CH2CHCH2)(Cp)* → Ni(Cp)* + CH2CHCH2*", "values": "as above"}, {"step": "Ni(CH2CHCH2)(Cp)* → Ni(CH2CHCH)(Cp)* + H*", "rev-vdW-DF2": [0.17, 0.45, 9.5, 10.0, 10.4], "r²SCAN+rVV10": [0.12, 0.44, 9.6, 10.1, 10.5], "optB88-vdW": [0.26, 0.53, 8.6, 9.3, 9.8], "RPBE": [0.23, 0.53, 8.6, 9.3, 9.8], "bonds_at_the_saddle": "C–H 1.66 Å", "log10_prefactor": 14.0}, {"step": "Ni(CH2CHCH2)(Cp)* → Ni(CH2CHCH2)Cp(g)", "rev-vdW-DF2": [3.25, 3.25, -15.7, -9.7, -5.5], "r²SCAN+rVV10": [3.56, 3.56, -19.0, -12.4, -7.8], "optB88-vdW": [3.1, 3.1, -14.1, -8.4, -4.4], "RPBE": [1.29, 1.29, 5.2, 7.6, 9.2], "log10_prefactor": 18.9}], "SiH3CH3*": [{"step": "SiH3CH3* → SiH2CH3* + H*", "values": "as above"}, {"step": "SiH3CH3* → SiH3* + CH3*", "rev-vdW-DF2": [-0.04, 0.93, 3.2, 4.8, 6.0], "r²SCAN+rVV10": [-0.16, 0.93, 3.1, 4.8, 6.0], "optB88-vdW": [0.1, 0.99, 2.5, 4.3, 5.5], "RPBE": [0.16, 1.12, 1.2, 3.2, 4.6], "bonds_at_the_saddle": "C–Si 3.36 Å", "log10_prefactor": 13.0}, {"step": "SiH3CH3* → SiH3CH3(g)", "rev-vdW-DF2": [1.8, 1.8, -2.4, 0.9, 3.1], "r²SCAN+rVV10": [2.1, 2.1, -5.6, -1.8, 0.9], "optB88-vdW": [1.67, 1.67, -1.0, 2.0, 4.1], "RPBE": [1.05, 1.05, 5.6, 7.5, 8.7], "log10_prefactor": 16.7}], "CH2CHCH2*": [{"step": "CH2CHCH2* → CH2CHCH* + H*", "values": "as above"}, {"step": "CH2CHCH2* → CH2CCH2* + H*", "rev-vdW-DF2": [0.74, 1.2, 1.6, 3.5, 4.9], "r²SCAN+rVV10": [0.72, 1.16, 2.0, 3.9, 5.2], "optB88-vdW": [0.85, 1.36, -0.1, 2.1, 3.7], "RPBE": [0.84, 1.43, -0.9, 1.5, 3.1], "bonds_at_the_saddle": "C–H 1.89 Å", "log10_prefactor": 14.1}, {"step": "CH2CHCH2* → CH2CH* + CH2*", "rev-vdW-DF2": [0.84, 1.21, 0.1, 2.2, 3.8], "r²SCAN+rVV10": [0.72, 1.18, 0.4, 2.5, 4.0], "optB88-vdW": [0.83, 1.28, -0.6, 1.6, 3.3], "RPBE": [0.9, 1.32, -1.1, 1.3, 2.9], "bonds_at_the_saddle": "C–C 2.10 Å", "log10_prefactor": 12.9}], "(Cp)*": [{"step": "(Cp)* → cyclo[CCHCHCHCH]* + H*", "values": "as above"}, {"step": "(Cp)* → CHCHCHCHCH*", "rev-vdW-DF2": [0.86, 1.07, 1.0, 2.9, 4.3], "r²SCAN+rVV10": [0.86, 1.11, 0.6, 2.6, 4.0], "optB88-vdW": [0.87, 1.1, 0.7, 2.7, 4.1], "RPBE": [0.92, 1.13, 0.4, 2.4, 3.9], "bonds_at_the_saddle": "C–C 2.09 Å", "log10_prefactor": 12.4}]}, "the_precursor_alone": {"about": "One dose and purge of the precursor on the clean face at 400 °C, in rev-vdW-DF2's simulation.", "gases_given_off_less_taken_up_per_nm2": {"H2(g)": 5.1, "Ni(CH2CHCH2)Cp(g)": -2.6, "CpH(g)": 0.13, "CH3CHCH2(g)": 0.086}, "left_on_each_nm2": {"CHCHC*": 2.2, "cyclo[CCCHCHCH]*": 1.6, "Ni*": 1.5, "cyclo[CH(Si)CHCHCHCH]*": 0.99}, "one_of_its_routes": "Ni(CH2CHCH2)Cp(g) → Ni* + cyclo[CCCHCHCH]* + CHCHC* + 5/2 H2(g)", "steps": [{"step": "Ni(CH2CHCH2)Cp(g) → Ni(CH2CHCH2)(Cp)*", "values": "as above"}, {"step": "Ni(CH2CHCH2)(Cp)* → Ni(CH2CHCH)(Cp)* + H*", "values": "as above"}, {"step": "Ni(CH2CHCH)(Cp)* → Ni(Cp)* + CH2CHCH*", "rev-vdW-DF2": [0.05, 0.38, 9.3, 10.0, 10.5], "r²SCAN+rVV10": [0.09, 0.4, 9.1, 9.9, 10.4], "optB88-vdW": [-0.05, 0.37, 9.4, 10.1, 10.6], "RPBE": [-0.13, 0.35, 9.7, 10.3, 10.8], "bonds_at_the_saddle": "Ni–C 2.66 Å", "log10_prefactor": 13.4}, {"step": "Ni(Cp)* → Ni(cyclo[CCHCHCHCH])* + H*", "rev-vdW-DF2": [0.58, 0.79, 6.1, 7.2, 8.1], "r²SCAN+rVV10": [0.54, 0.74, 6.5, 7.6, 8.4], "optB88-vdW": [0.72, 0.96, 4.2, 5.8, 6.8], "RPBE": [0.68, 0.96, 4.2, 5.7, 6.8], "bonds_at_the_saddle": "C–H 1.91 Å", "log10_prefactor": 14.2}, {"step": "Ni(cyclo[CCHCHCHCH])* → Ni* + cyclo[CCHCHCHCH]*", "rev-vdW-DF2": [0.41, 0.71, 4.7, 6.1, 7.0], "r²SCAN+rVV10": [0.43, 0.78, 4.0, 5.4, 6.5], "optB88-vdW": [0.34, 0.64, 5.4, 6.7, 7.5], "RPBE": [0.25, 0.64, 5.5, 6.7, 7.6], "bonds_at_the_saddle": "Ni–C 3.31 Å", "log10_prefactor": 12.3}, {"step": "cyclo[CCHCHCHCH]* → cyclo[CCCHCHCH]* + H*", "values": "as above"}, {"step": "CH2CHCH* → CHCHCH* + H*", "values": "as above"}, {"step": "CHCHCH* → CHCHC* + H*", "values": "as above"}, {"step": "2 H* → H2*", "times": "5/2", "values": "as above"}, {"step": "H2* → H2(g)", "times": "5/2", "values": "as above"}]}, "by_thermodynamics": {"about": "Each reactant's most favourable overall reaction by itself or with the film, whatever its rate, among the calculated solids and this network's gases, by rev-vdW-DF2's free energy at 300 °C.", "Ni(CH2CHCH2)Cp": {"reaction": "12/7 Ni2Si(s) + Ni(CH2CHCH2)Cp(g) → 1/7 Ni31Si12(s) + 11/2 C(s) + 5/2 CH4(g)", "electronic energy, and free energy at 200, 300 and 400 °C with each gas at 1 bar, in eV": {"rev-vdW-DF2": [-4.57, -5.32, -5.46, -5.59], "r²SCAN+rVV10": [-4.67, -5.41, -5.55, -5.68], "optB88-vdW": [-4.69, -5.43, -5.57, -5.7], "RPBE": [-3.77, -4.51, -4.65, -4.78]}, "agreement": "The functionals agree on the sign at 300 °C, where they differ by up to 0.92 eV, or 17% of its mean size."}, "SiH3CH3": {"reaction": "SiH3CH3(g) → SiC(s) + 3 H2(g)", "electronic energy, and free energy at 200, 300 and 400 °C with each gas at 1 bar, in eV": {"rev-vdW-DF2": [-0.01, -1.2, -1.38, -1.57], "r²SCAN+rVV10": [0.08, -1.11, -1.29, -1.48], "optB88-vdW": [0.03, -1.17, -1.35, -1.53], "RPBE": [0.6, -0.59, -0.77, -0.96]}, "agreement": "The functionals agree on the sign at 300 °C, where they differ by up to 0.61 eV, or 51% of its mean size."}}, "decomposition_in_the_gas": {"method": "Single points in Gaussian bases in our DFT code, on PBE0-D3(BJ) structures, for the single steps that a search with the learned potential OrbMol-v2 found likeliest. Saddles have transition-state theory's rates, and bonds that break without one a ceiling, from rejoining at every collision. The rates are for 10 Pa of the vapour in 100 Pa of N2, and are forward ones alone, so less is lost where the products rejoin. Surfaces, chains and routes of several steps aren't counted, and can be far faster. Against 5 measured rates of silanes' and aluminium alkyls' eliminations at high pressure, the rates were off by a mean factor of 18.1 in ωB97M-V, 19.8 in PBE0-D3(BJ) and 86.0 in r²SCAN-D4. As free-energy barriers, in ωB97M-V, 8 differences between them of over 0.2 eV (0.68 on average) were 29% off, and 100% had the right sign. So ωB97M-V missed our pass mark (tenfold, with differences under 50% off and 85% right in sign). No transition metal's rate was checked, nor the slowing at low pressure. These rates aren't in the simulation.", "Ni(CH2CHCH2)Cp": {"fastest_at_400_°C": "Ni(CH2CHCH2)Cp → NiHCp + CH2CCH2", "doubts": ["Some of these results are doubtful; see the notes after them."], "log10 of a ceiling on the calculated channels' forward rate per second at 200, 300 and 400 °C": {"ωB97M-V": [-7.3, -2.6, 0.7], "PBE0-D3(BJ)": [-8.6, -3.6, -0.2], "r²SCAN-D4": [-12.4, -6.8, -2.9], "ωB97M(2)": [-23.1, -15.6, -10.4], "CCSD(T)": [-15.0, -8.9, -4.7]}, "notes_on_the_results": {"doubts": ["The fastest channel, Ni(CH2CHCH2)Cp → NiHCp + CH2CCH2, needs a change of spin, so its real rate may be lower by many powers of ten.", "ωB97M-V's energy of Ni(CH2CHCH2)Cp → NiHCp + CH2CCH2 is 70 kJ/mol below CCSD(T)'s 337 (both electronic), so the main value is unsure.", "The energy of Ni(CH2CHCH2)Cp → NiHCp + CH2CCH2 by ωB97M(2) lies 97 kJ/mol outside the other functionals' 267 to 313 (all electronic). Either side may be wrong."]}}, "SiH3CH3": {"fastest_at_400_°C": "SiH3CH3 → SiHCH3 + H2", "doubts": ["This molecule is one of the check's. At 915 °C and high pressure, ωB97M-V's rate for single molecules is 1.8 times too slow."], "log10 of the calculated channels' forward rate per second at 200, 300 and 400 °C": {"ωB97M-V": [-14.1, -9.2, -5.7], "PBE0-D3(BJ)": [-12.9, -8.2, -4.9], "r²SCAN-D4": [-12.6, -7.9, -4.7], "ωB97M(2)": [-15.1, -10.0, -6.4], "CCSD(T)": [-14.6, -9.5, -6.0]}}}}, "simulated_growth": {"about": "Simulated every 25 °C. Growth is the metal's atoms a nm² in the last cycle, and counts from 0.15. It's unlimited, as in chemical vapour deposition, if it's over 30 or if a dose of the precursor by itself still deposits over a quarter as much after 200 to 1,900 s of it, on the shared steps, which lack any traps or routes that this cycle's add. That deposit may then still be changing, by tenfold or more. What one reactant deposits otherwise is named at about that share, and etching is a net loss of the metal. Such rates assume an endless supply of gas. Self-limited growth needn't be saturated, since the cycle may clear the residues that stop a reactant by itself. A window is where growth is self-limited, the metal's share of the deposit is within 9 at.% of the film's, the precursor doesn't go on depositing with its residues, and no foreign solid is named. One is named only if it's favoured at the end of every dose (in unlimited growth, of the precursor's), among the elements and the incomplete set of compounds, nearly all binary, that were calculated. The face also has to hold over one atom a nm² of each of its foreign elements, even if only in whole ligands, so a solid may be favoured within a window too. Of several, the one that gains most for each of its atoms is named, though another may be more stable. All four functionals put every checked deposition from a halide, a carbonyl or RuO4 too far uphill, by about half of its enthalpy's mean size, so a lack of growth, or etching, may be false even where they agree.", "doubt": "Any metal from the precursor by itself grows at this compound face's rates, though it would soon cover the face, so such growth may be false. As the precursor lands, a ligand already lets go of much of its hold on the metal, so its binding includes that, and its first barriers aren't those of the whole molecule. Whether a search finds such a form is partly chance, and can make similar precursors' binding differ by over 2 eV. The precursor's carbon has no sink in the model's main runs, so any that stays shuts the face, and limits the growth by assumption. A lack of deposition by the precursor alone, or a window's upper end, is therefore no sign that it's stable. In the other limit, if its carbon can also become graphite with no barrier, which may be too easy, the precursor alone first goes on depositing at 475 °C in rev-vdW-DF2. Only bare C atoms and chains become graphite, so any other fragments can jam the face, and delay that by over 100 K. Near or below the simulated amounts of Si*, DFT's layers rebuild the face or react, so their saturation is unsure, and a real face may go on reacting.", "rev-vdW-DF2": {"outcomes": {"50 to 500 °C": "no growth of Ni2Si, with solid C favoured", "525 to 650 °C": "self-limited growth, off the film's composition, with solid C favoured"}, "°C": [100, 150, 200, 250, 300, 350, 400], "Ni in a cycle": [0, 0, 0, 0, 0, 0, 0], "Si in a cycle": [0, 0, 0, 0, 0, 0, 0], "Ni from the precursor alone, with no sink for its carbon": [0.011, 0, 0, 0, 0, 0, 0], "Ni from the precursor alone, if its residues can form solids, and its carbon graphite, with no barrier": [0.011, 0, 0, 0, 0, 0, 0.0099], "still_changing_in_the_last_cycle": "50 to 75 °C", "earlier_cycles_that_did_grow_where_the_last_doesn't,_if_ten_or_more": {"50 °C": 12}, "C left in broken ligands by its first dose": [12, 15, 18, 19, 19, 20, 20], "at_400_°C_where_the_cycles_give_no_growth": {"left_on_each_nm2": {"Si*": 16, "cyclo[CCCHCHCH]*": 3.8, "C2*": 0.24}, "most_limiting_step": "None was found within a few cycles, but making CHC* + H* → C2H2* ten times faster both ways helps later. Over the last 20 of 200 more cycles the mean growth is 0.00039 with that haste, and 2.2e-05 without. No other step was followed so long."}}, "r²SCAN+rVV10": {"outcomes": {"50 to 500 °C": "no growth of Ni2Si, with solid C favoured", "525 to 650 °C": "self-limited growth, off the film's composition, with solid C favoured"}, "°C": [100, 150, 200, 250, 300, 350, 400], "Ni in a cycle": [0, 0, 0, 0, 0, 0, 0], "Si in a cycle": [0.0061, 0, 0, 0, 0, 0, 0], "Ni from the precursor alone, with no sink for its carbon": [0.0058, 0, 0, 0, 0, 0, 0], "Ni from the precursor alone, if its residues can form solids, and its carbon graphite, with no barrier": [0.0058, 0, 0, 0, 0, 0, 0.011], "still_changing_in_the_last_cycle": "50 °C", "C left in broken ligands by its first dose": [13, 14, 15, 17, 18, 19, 19], "at_400_°C_where_the_cycles_give_no_growth": {"left_on_each_nm2": {"Si*": 16, "cyclo[CCCHCHCH]*": 3.8, "C2*": 0.059}, "most_limiting_step": "CHC* + H* → C2H2*, in the dose and purge of SiH3CH3. Its barrier on the bare face is 0.50 eV. Made ten times faster both ways, it raises the growth a few cycles later from 9.5e-05 to 0.00053, the most of 19 tried that pile up no residue. Over the last 20 of 200 more cycles the mean growth is 0.00045 with that haste, and 7.4e-05 without."}}, "optB88-vdW": {"outcomes": {"50 to 650 °C": "no growth of Ni2Si, with solid C favoured"}, "°C": [100, 150, 200, 250, 300, 350, 400], "Ni in a cycle": [0, 0, 0, 0, 0, 0, 0], "Si in a cycle": [0.0097, 0, 0, 0, 0, 0, 0], "Ni from the precursor alone, with no sink for its carbon": [0.014, 0, 0, 0, 0, 0, 0], "Ni from the precursor alone, if its residues can form solids, and its carbon graphite, with no barrier": [0.014, 0, 0, 0, 0, 0, 0.021], "still_changing_in_the_last_cycle": "75 to 100 °C", "earlier_cycles_that_did_grow_where_the_last_doesn't,_if_ten_or_more": {"75 °C": 38, "100 °C": 13}, "C left in broken ligands by its first dose": [11, 15, 19, 21, 21, 21, 21], "at_400_°C_where_the_cycles_give_no_growth": {"left_on_each_nm2": {"Si*": 16, "cyclo[CCCHCHCH]*": 4.0, "C2*": 0.12}, "most_limiting_step": "The face is still slowly filling with C, of which the doses remove less than they bring."}}, "RPBE": {"outcomes": {"50 to 650 °C": "no growth of Ni2Si, with solid C favoured"}, "°C": [100, 150, 200, 250, 300, 350, 400], "Ni in a cycle": [0, 0, 0, 0, 0, 0, 0], "Si in a cycle": [0.009, 0, 0, 0, 0, 0, 0], "Ni from the precursor alone, with no sink for its carbon": [0.029, 0, 0, 0, 0, 0, 0], "Ni from the precursor alone, if its residues can form solids, and its carbon graphite, with no barrier": [0.029, 0, 0, 0, 0, 0, 0.0054], "still_changing_in_the_last_cycle": "500 °C", "C left in broken ligands by its first dose": [5.8, 9.4, 12, 11, 10, 10, 10], "at_400_°C_where_the_cycles_give_no_growth": {"left_on_each_nm2": {"Si*": 15, "cyclo[CCCHCHCH]*": 2.1, "C2*": 0.64}, "most_limiting_step": "The face is still slowly filling with C, of which the doses remove less than they bring."}}, "rev-vdW-DF2, if every adsorbate crowds every other": {"50 to 175 °C": "no growth of Ni2Si", "200 °C": "no growth of Ni2Si, with solid C favoured", "225 to 375 °C": "no growth of Ni2Si", "400 to 425 °C": "no growth of Ni2Si; the precursor by itself deposits more if its residues can form Ni3C (which is unstable to its elements at 300 °C, and so stands for an impure film)", "450 to 500 °C": "no growth of Ni2Si", "525 °C": "no growth of Ni2Si; the precursor by itself deposits more if its residues can form Ni3C (which is unstable to its elements at 300 °C, and so stands for an impure film)", "550 °C": "no growth of Ni2Si", "575 to 600 °C": "no growth of Ni2Si; the precursor by itself deposits more if its residues can form Ni3C (which is unstable to its elements at 300 °C, and so stands for an impure film)", "625 to 650 °C": "no growth of Ni2Si"}}, "one_simulated_cycle": {"about": "Cycle 49 of rev-vdW-DF2's simulation at 525 °C, on each nm². Only the largest amounts are given.", "doses": [{"dose": "Ni(CH2CHCH2)Cp", "gases_given_off_less_taken_up": {"H2(g)": 0.54, "C2H2(g)": 0.51, "Ni(CH2CHCH2)Cp(g)": -0.49, "CH2CCH2(g)": 0.0076, "CH3CHCH2(g)": 0.0074}, "left_after_its_purge": {"Si*": 15, "C2*": 5.7, "cyclo[CCCHCHCH]*": 1.2}, "change_in_solids": {"NiSi2(s)": 0.42, "NiSi(s)": 0.07}}, {"dose": "SiH3CH3", "gases_given_off_less_taken_up": {"H2(g)": 2.3, "C2H2(g)": 1.9, "SiH3CH3(g)": -0.98, "CH3(g)": 0.05, "CH4(g)": 0.014, "CH2CCH2(g)": 0.0073}, "left_after_its_purge": {"Si*": 16, "C2*": 6.5, "cyclo[CCCHCHCH]*": 0.25}, "change_in_solids": {"NiSi2(s)": 0.075, "NiSi(s)": -0.07}}]}, "simulated_window_up_to_400_°C": {"rev-vdW-DF2": "none", "r²SCAN+rVV10": "none", "optB88-vdW": "none", "RPBE": "none", "agreement": "No functional has one.", "rev-vdW-DF2, if every adsorbate crowds every other": "none"}}